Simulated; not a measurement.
{"formula": "Ca3BrCl5", "space_group": "Cmmm", "property": "Bader charges", "method": {"name": "r²SCAN+rVV10, with Bader's analysis of the density", "program": "our DFT code", "known_error": "In our tests on over 100 crystals, our DFT code's and VASP's mean charges of an element differed by 0.01 e in the median, and by about 0.3 e at most, in perchlorates, where our DFT code's match a calculation with all the electrons."}, "notes": ["A Bader charge is not an oxidation state: in a salt it's usually smaller, and in an alloy it also counts how the atoms share the space.", "Our own script averages the atoms' charges, and gives any maximum of the density on a bond between two like atoms of a non-metal or metalloid to those atoms.", "The remaining notes are on the crystal's structure and ground state.", "The gap of a halide in r²SCAN+rVV10 is typically 25 to 35% too narrow, by our tests."], "structure": {"cell": {"a": 8.967, "b": 27.645, "c": 4.177}, "sites": [["Ca", "2a", 0, 0, 0], ["Ca", "2c", 0.5, 0, 0.5], ["Ca", "4i", 0, 0.336, 0], ["Ca", "4j", 0, 0.174, 0.5], ["Br", "4i", 0, 0.103, 0], ["Cl", "4h", 0.1973, 0, 0.5], ["Cl", "4i", 0, 0.2368, 0], ["Cl", "4i", 0, 0.4351, 0], ["Cl", "8q", 0.1963, 0.3322, 0.5]], "relaxed_in": "r²SCAN+rVV10", "starting_structure": "a calculated one from the Alexandria database"}, "values": {"mean_charges_e": {"Ca": 1.61, "Br": -0.78, "Cl": -0.81}, "mean_basin_volumes_Å3": {"Ca": 13.3, "Br": 41.1, "Cl": 35.6}}, "ground_state": {"method": "r²SCAN+rVV10", "program": "our DFT code", "energy_above_hull_meV_per_atom": 16, "magnetic_order": "none"}, "run_times": {"this_property": ["Our DFT code, r²SCAN+rVV10 single point with Bader charges (18 atoms, 72 k-points): 11 s on 16 vCPUs (Intel Xeon)."]}}